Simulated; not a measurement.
{"film": "Mo", "face": "Mo(111)", "precursor": "MoOCl4", "co_reactants": ["O2"], "about": "A calculated cycle of thermal atomic layer deposition (ALD), in growth on one face of the film itself, so it says nothing of nucleation on another material. Its values are calculated, and use a measurement only where they say so. The precursor and the process may never have been tried, and volatility wasn't calculated. * marks an adsorbed species, (g) a gas and (s) a solid. Formulas show which atoms are joined, and no multiple bonds.", "caveat": "In rev-vdW-DF2's tests of this slab with Cl, CO and an adatom, a finer k-mesh than the energies' moved an energy of adsorption by up to 0.03 eV (1.5%), a wider cell (where the site was the same) by 0.010 eV (0.6%), and more held layers by 0.06 eV (3.7%), where the percentages are of those energies' mean size.", "series": ["Thermal ALD on Mo(111) with O2, in which the metal's precursor changes", "Thermal ALD on Mo(111) from MoOCl4, in which the co-reactant changes", "Thermal ALD from MoOCl4 and O2, in which the film or its face changes"], "conditions": "MoOCl4 at 10 Pa for 2 s, then O2 at 100 Pa for 10 s, each followed by 5 s in vacuum.", "method": {"slab": "The slab was cut from the crystal at rev-vdW-DF2's lattice (a = 3.149 Å), and is 9.7 Å thick, with its lowest 50% of atoms held. In rev-vdW-DF2 its surface energy is 8% above that of the lowest face that was tried, (110).", "dft": "Plane-wave PAW DFT in our DFT code. Each adsorbed fragment and each step was calculated alone on a slab about 11 to 14 Å wide. Learned potentials proposed poses and paths, and rev-vdW-DF2 gave the structures and the adsorbates' harmonic vibrations. r²SCAN+rVV10, optB88-vdW and RPBE are single points on those. optB88-vdW is close kin to rev-vdW-DF2, so their agreement shows little. RPBE has no dispersion, and can leave a molecule unbound on those structures, which acts as a false barrier to its landing, so its kinetics means little for bulky precursors.", "network": "The steps were listed by rule: the loss of each ligand, the scissions of small fragments, chosen transfers of H and of ligands, and the ways to volatile products. A step outside that list may be faster. A metal complex or silane that any of our cycles doses is taken only in the pose in which it lands, even where a step makes it on the face. Some have a form that is lower by 0.2 to about 2 eV, so such a step can be far too slow.", "rates": "Harmonic transition-state theory, on the adsorbates' own modes less a saddle's lowest, with those under 50 cm⁻¹ raised to that, and ideal gases with their full entropy. There's no tunnelling, and equivalent paths count once. Diffusion and a molecule's landing in its adsorbed state are assumed to have no barrier. An atom joins or leaves a solid, with no barrier, as a bare adatom. On a flat face a lone one usually lies well above the solid, so the last ligand may leave more easily at a real step or island. A metal atom can also do so with one of the face's O, as at a kink, and in a further run with one halogen. Either can give etching, which may or may not be real. Where DFT's layers of a compound film's own elements, or of Al or Zn, gather into islands, atoms also pass straight between those and the solids, which can speed etching as well as growth, though a step's values are a lone adatom's. Other atoms first have to leave theirs.", "simulation": "Our own mean-field rate equations, with 15 sites a nm² and nothing fitted to measurements, ran from the clean face for up to 100 cycles. Residues can go on building up for thousands, so even a growth that isn't marked as still changing may later fall, or stop. By-products never return, one with a metal, Si or B but no C or H leaves no faster than its vapour pressure in that functional allows (where it isn't also a reactant, and the calculated solids and 100 Pa of O2 can make it up; RPBE's is often many powers of ten above the others', and can give false etching), and the face keeps its structure. In a cycle, residues stay on top and block the face, and a solid that their chemical potentials favour is only noted. The precursor was also run by itself, on the steps that all its cycles on this face share, and once more with its metal's carbides, nitrides, oxides and phosphides free to grow and one atomic layer of the film within reach. Any carbon of its own can also become graphite, with no barrier, in a third such run, and in no other. In those three its own O, and its N except on a nitride, are crowded as its other fragments are. No other solid has a surface of its own, so the model can miss the growth of an oxide that ends a real window. The cycles ended sooner only where they repeated exactly, or were very slow to integrate. Any others are marked as still changing if their deposit varied by over 5% plus 0.005 atoms a nm² in the last 30, unless they swing. A swing's mean can depend on the time steps. Bare foreign adatoms that are under 1e-20 a site name no solid, unless the face also holds islands of them, or bare carbon chains.", "crowding": "A fragment's binding weakens as in DFT's layers of it, or of one with the same two or more atoms other than H, and steeply beyond the densest, which a small cell can make too sharp for a large ligand. Any other, and NH3, is raised by the layer's spreading pressure times its van der Waals footprint, and if it's volatile by at most its binding. Any attraction in DFT's layers is left out, unless single atoms gather into islands. A gas with a calculated vapour pressure counts as volatile above 1e-4 Pa, a sharp switch that can itself start or stop the growth. Only this cycle's own layers lend their curves, so another cycle on this face may crowd the same fragment differently. A molecule that may lie on top of the layer takes almost no room, so one that evaporates slowly can pile up past a layer. A metal complex's saddle is raised as its reactants are, and any other by the mean of its two sides. There are no hydrogen bonds between unlike species, so NH3 and H2O are hindered too much. In 5678 of our rev-vdW-DF2 calculations of a fragment or a saddle in a layer of another, made after this rule was chosen, the mean rise was 0.52 eV, and 0.80 eV by this rule, whose mean error was 0.50 eV (77% of the rises' mean size). 40% of those layers were of O, CO, Cl or F, and 75% on pure metals. A full layer can jam, since a step's products need their whole size in it, which can give a false lack of growth. Growth can be very sensitive to those sizes: making one residue 7% smaller cut one cycle's a hundredfold, and giving fragments that differ only in H their own sizes, in place of one, moved some onsets by over 200 K, in several functionals alike. The model also assumes that H crowds only H, that bare metal atoms crowd only each other, that a co-reactant's own O, N, halogen, Si, B, Al or Zn species crowd only each other (but for O beside a halide or oxide precursor), and that all the rest crowd each other. In DFT's layers those groups do crowd each other. The assumption stands in for a real layer's defects and for reactions on top of it, so the groups' amounts can add up to more than a real face holds. One further run has a single group. MoO and MoOH take MoO2's curve, scaled by their footprints."}, "checks_against_measurements": ["This model missed our pass mark against published processes (70% of each outcome right, and temperatures within 50 K, better than guessing their median and 75% in order). So did an earlier version, whose cases guided its changes. It ran at its own doses, on flat faces, and is fitted to no case, but wasn't built blind to any. Growth counted, self-limited or not, at any temperature that the paper tried, unless one foreign solid stayed favoured. The figures are rev-vdW-DF2's. Its new cases are too few for a pass. Of 6 processes that grew the metal, it grew it in 3, but all of those are just old cases with one more dose. In 6 that grew an oxide or a nitride, it grew no metal, but nothing else either. For 7 precursors, its temperatures of decomposition were a mean 219 K from the published ones (42% of the absolute temperature; +162 K with its sign), or 120 K (23%; +40 K) if their carbon can become graphite, against 85 K for guessing their median. Many of the published ones are only upper bounds, and one is disputed. On the old cases, which are no test of the changes, it grew the metal in 19 of the 24 that did (RPBE in 4, and rev-vdW-DF2 in 2 if every adsorbate crowds every other), and wrongly in 3 of the 11 that didn't. It was off by 78 K (16%; +58 K) in 18 lowest reported temperatures of growth, against 47 K for guessing, and by 267 K (50%; +255 K) in 8 of decomposition, or 126 K (24%; +37 K) with graphite, against 86 K. Temperatures outside 50 to 650 °C count as those ends, and without graphite 9 of the 15 precursors didn't decompose below 650 °C. Most of the processes that grew the metal burn the ligands of Ru, Rh or Ir, and none confirms the model's growth from a chloride, or of a silicide or an aluminide.", "The model also missed our pass mark on published processes for Co, Cu, Ni, Pt, W and four nitrides, with no silicide or aluminide among them. They were listed beforehand, but the model was then changed after runs on closely related cycles, and a few weren't calculated. In rev-vdW-DF2 it grew the metal in 13 of 15 that did (7 if every adsorbate crowds every other, and 4 in RPBE), though two of those were only a Cu precursor's own decomposition. The count stayed at 13 until more of nitrogen's steps were added, which made it 14, but that came after these results had been seen, so the gain is no test. It grew the metal in just 2 of 12 more that had been set aside as poorer tests. It grew a conducting nitride in 2 of 10 that did, and only from 450 °C. Of 28 that gave an oxide, another nitride or nothing, it wrongly grew the conductor in 11 (4 with that crowding), and nothing in 14. With O₂ or O₃ as the only co-reactant, all 12 processes of Co, Cu, Ni and W really gave oxides, but it gave the metal in 7. It was off by a mean 122 K (23% of the absolute temperature; +89 K with its sign) in 11 lowest reported temperatures of growth, most of all on the nitrides, against 79 K for guessing their median. In 11 temperatures of decomposition, many only bounds and none on Cu or Ni, it was off by 264 K (51%; +264 K), or 135 K (26%; +84 K) with graphite, against 66 K. Those figures count as 650 °C the 2 that didn't grow below that, and the 7 that didn't decompose (1 with graphite).", "Against the tabulated enthalpies of 26 whole reactions of 12 precursors (halides, carbonyls and RuO₄), for each molecule of precursor, the mean absolute error was 1.57 eV (47% of the mean size) in rev-vdW-DF2, 1.59 (47%) in r²SCAN+rVV10, 1.94 (57%) in optB88-vdW and 1.76 (52%) in RPBE. Every one was too far uphill in every method, so the methods' spread doesn't show this error. VASP repeated three of them in all but RPBE, and was a further 0.05 to 0.36 eV uphill (2% to 13% of the error). In rev-vdW-DF2, 93 differences between them of over 0.3 eV (5.1 on average) were 15% off, and 95% had the right sign. So rev-vdW-DF2 missed our pass mark (0.5 eV and 15%). For 3 that burn two precursors' ligands, the mean absolute error was 5.53 eV (8.9% of the mean size) in rev-vdW-DF2, 4.46 (7.1%) in r²SCAN+rVV10, 5.67 (9.1%) in optB88-vdW and 4.88 (7.8%) in RPBE. So rev-vdW-DF2 missed our pass mark (the same).", "Against 15 barriers of small molecules on Ru, Rh, Ir and NiAl, derived from measurements (three are those of functionals that match molecular beams, one of them RPBE), the mean absolute error was 0.41 eV (46% of the mean size) in rev-vdW-DF2, 0.50 (55%) in r²SCAN+rVV10, 0.35 (39%) in optB88-vdW and 0.16 (18%) in RPBE. On average rev-vdW-DF2 put the 7 from the gas 0.56 eV (77%) too low, the 5 splittings on the surface 0.29 eV (31%) too low and the 3 recombinations 0.28 eV (22%) too high. In rev-vdW-DF2, 29 differences between them of over 0.2 eV (0.87 on average) were 58% off, and 86% had the right sign. So rev-vdW-DF2 missed our pass mark (0.2 eV and 25%, with differences under 50% off and 85% right in sign). RPBE met it. Trends between faces are barely tested. No measured case had a halogen, a precursor or a large ligand, or was on Mo or a silicide.", "Against 9 binding energies of H, O and small molecules on Ru, Rh and Ir, derived from measurements, the mean absolute error was 0.33 eV (29% of the mean size) in rev-vdW-DF2, 0.49 (43%) in r²SCAN+rVV10, 0.33 (29%) in optB88-vdW and 0.29 (25%) in RPBE. In rev-vdW-DF2, all of them were too strong. RPBE's error is mostly that of NH₃ and two alkanes, which it binds too weakly or not at all. In rev-vdW-DF2, 7 differences between them of over 0.2 eV (0.61 on average) were 25% off, and 100% had the right sign. So rev-vdW-DF2 missed our pass mark (0.2 eV and 25%, with differences under 50% off and 85% right in sign). Trends between faces are barely tested. No measured case had a halogen, a precursor or a large ligand, or was on Mo or a compound."], "this_network": {"fragments": 18, "steps": {"with a saddle": 15, "with no saddle on their lowest proposed path": 1, "with an estimated top": 1, "dropped, since a fragment of theirs falls apart by itself": 4}, "layers": 4}, "how_steps_are_given": "Each functional's list is the reaction energy and the barrier (electronic, in eV), and log10 of the rate constant per second at 200, 300 and 400 °C. All are for the bare face, and count from reactants that lie apart, so crowding changes them. A rate is the constant times each reactant's coverage, and a landing's is for one site at its dose's pressure. The bonds and the prefactor are rev-vdW-DF2's, and the prefactor goes with the electronic barrier at 300 °C. The lists of fastest steps rank only scissions, chosen transfers and desorption, and not additions or most other reverse steps, which may be faster.", "cycle": {"simulation": "rev-vdW-DF2's at 400 °C", "outcome": "no growth of Mo, with solid MoO2 favoured", "route": "A closed route for one unit of film, which doesn't run at any useful rate. It's pieced together from the commonest steps in any of that simulation's cycles, with a preference for taking up a co-reactant and for ordinary by-products. On balance this route takes up no O2.", "net": {"reaction": "MoOCl4(g) → Mo(s) + 2 Cl2(g) + 1/2 O2(g)", "electronic energy, and free energy at 200, 300 and 400 °C with each gas at 1 bar, in eV": {"rev-vdW-DF2": [6.66, 5.67, 5.48, 5.29], "r²SCAN+rVV10": [7.02, 6.03, 5.84, 5.65], "optB88-vdW": [6.89, 5.9, 5.7, 5.51], "RPBE": [6.66, 5.67, 5.48, 5.29]}, "agreement": "The functionals agree on the sign at 300 °C, where they differ by up to 0.36 eV, or 6% of its mean size.", "by_other_methods": {"about": "Enthalpy at 298 K, partly from measurement. The gases and the solid's free atoms are in each method, in Gaussians, with rev-vdW-DF2's vibrations. The atoms condense by their elements' measured enthalpies of sublimation (CRC Handbook, 2000), and a compound forms from its elements in rev-vdW-DF2. It has no spin–orbit coupling, whose lowering of a heavy atom would put deposition further downhill. No rate or simulation uses it. Against the tabulated enthalpies of 12 reductions of gaseous halides and oxides by H₂, the mean absolute error was 0.46 eV (20% of the mean size) in ωB97M-V, 0.55 (23%) in ωB97M(2) and 0.35 (15%) in CCSD(T). So ωB97M-V missed our pass mark (0.5 eV and 15%). On the 26 reactions by which the slabs' methods were checked, the mean absolute error was 0.72 eV (21% of the mean size) in ωB97M-V, 0.85 (25%) in ωB97M(2) and 0.32 (9.4%) in CCSD(T). On the 3 that burn ligands, the mean absolute error was 1.68 eV (2.7% of the mean size) in ωB97M-V, 1.68 (2.7%) in ωB97M(2) and 0.32 (2.1%) in CCSD(T) (on the 1 that gave a value). No scored case had Rh or Ir.", "enthalpy_at_25_°C_eV": {"CCSD(T)": 5.56, "ωB97M-V": 5.08, "ωB97M(2)": 6.05}}}, "doses": [{"dose": "MoOCl4", "sum": "MoOCl4(g) → Mo(s) + 4 Cl* + O*", "steps": [{"step": "MoOCl4(g) → MoOCl* + 3 Cl*", "note": "No minimum was found for MoOCl4*, whose pieces stand for it.", "rev-vdW-DF2": [-9.1, 0.0, 3.7, 3.7, 3.6], "r²SCAN+rVV10": [-10.07, 0.0, 3.7, 3.7, 3.6], "optB88-vdW": [-9.05, 0.0, 3.7, 3.7, 3.6], "RPBE": [-7.23, 0.0, 3.7, 3.7, 3.6]}, {"step": "MoOCl* → MoO* + Cl*", "rev-vdW-DF2": [0.07, 0.33, 9.3, 10.0, 10.4], "r²SCAN+rVV10": [0.07, 0.37, 8.9, 9.6, 10.1], "optB88-vdW": [0.07, 0.34, 9.3, 9.9, 10.3], "RPBE": [-0.01, 0.3, 9.7, 10.2, 10.6], "bonds_at_the_saddle": "Mo–Cl 3.17 Å", "log10_prefactor": 12.8}, {"step": "MoO* → Mo(s) + O*, as at a kink, with no saddle by assumption", "reaction_energy_eV": {"rev-vdW-DF2": -0.01, "r²SCAN+rVV10": -0.02, "optB88-vdW": 0.01, "RPBE": 0.3}}]}, {"dose": "O2", "sum": "4 Cl* + O* → 2 Cl2(g) + 1/2 O2(g)", "steps": [{"step": "2 Cl* → Cl2(g)", "times": "2", "note": "No minimum was found for Cl2*, whose pieces stand for it.", "rev-vdW-DF2": [5.98, 5.98, -48.2, -37.3, -29.6], "r²SCAN+rVV10": [6.59, 6.59, -54.7, -42.6, -34.2], "optB88-vdW": [6.04, 6.04, -48.9, -37.8, -30.1], "RPBE": [5.21, 5.21, -40.1, -30.6, -23.9], "log10_prefactor": 15.3}, {"step": "2 O* → O2(g)", "times": "1/2", "note": "No minimum was found for O2*, whose pieces stand for it.", "rev-vdW-DF2": [7.51, 7.51, -62.7, -48.8, -39.1], "r²SCAN+rVV10": [7.72, 7.72, -64.9, -50.7, -40.7], "optB88-vdW": [7.55, 7.55, -63.1, -49.2, -39.4], "RPBE": [6.36, 6.36, -50.4, -38.7, -30.5], "log10_prefactor": 17.2}]}]}, "competing_reactions": {"the_precursor_alone": {"about": "One dose and purge of the precursor on the clean face at 400 °C, in rev-vdW-DF2's simulation.", "gases_given_off_less_taken_up_per_nm2": {"MoOCl4(g)": -40, "MoCl4(g)": 26, "MoO2Cl2(g)": 18, "MoOCl3(g)": 3.3, "Cl2(g)": 0.011}, "left_on_each_nm2": {"Cl*": 2.2, "MoCl3*": 2.2, "Mo*": 0.97}, "doubt": "For its gases to leave at 400 °C, the model's crowding has to weaken their binding: MoCl4's by at least 3.0 eV, MoO2Cl2's by at least 3.5 eV and MoOCl3's by at least 4.7 eV. On a real face they may stay, or react in another way.", "one_of_its_routes": "1/4 Mo(s) + MoOCl4(g) → 3/4 MoCl4(g) + 1/2 MoO2Cl2(g)", "steps": [{"step": "MoOCl4(g) → MoOCl* + 3 Cl*", "values": "as above"}, {"step": "MoOCl* + Cl* → MoOCl2*", "rev-vdW-DF2": [0.14, 0.41, 7.7, 8.5, 9.0], "r²SCAN+rVV10": [0.17, 0.49, 6.9, 7.8, 8.5], "optB88-vdW": [0.15, 0.43, 7.5, 8.3, 8.9], "RPBE": [0.1, 0.35, 8.4, 9.0, 9.5], "bonds_at_the_saddle": "Mo–Cl 2.92 Å", "log10_prefactor": 12.1}, {"step": "MoOCl2* → MoCl2* + O*", "times": "1/2", "rev-vdW-DF2": [0.01, 0.66, 6.3, 7.6, 8.4], "r²SCAN+rVV10": [0.04, 0.78, 5.0, 6.5, 7.5], "optB88-vdW": [0.02, 0.62, 6.8, 8.0, 8.8], "RPBE": [0.08, 0.35, 9.6, 10.3, 10.7], "bonds_at_the_saddle": "Mo–O 3.52 Å", "log10_prefactor": 13.4}, {"step": "MoOCl2* + O* → MoO2Cl2*", "times": "1/2", "rev-vdW-DF2": [0.16, 0.72, 5.1, 6.4, 7.3], "r²SCAN+rVV10": [0.16, 0.8, 4.3, 5.7, 6.8], "optB88-vdW": [0.18, 0.69, 5.4, 6.7, 7.6], "RPBE": [0.22, 0.6, 6.4, 7.5, 8.3], "bonds_at_the_saddle": "Mo–O 2.74 Å", "log10_prefactor": 12.8}, {"step": "MoO2Cl2* → MoO2Cl2(g)", "times": "1/2", "rev-vdW-DF2": [6.17, 6.17, -46.4, -35.1, -27.2], "r²SCAN+rVV10": [6.83, 6.83, -53.4, -40.9, -32.1], "optB88-vdW": [6.05, 6.05, -45.2, -34.1, -26.3], "RPBE": [4.25, 4.25, -26.0, -18.3, -12.8], "log10_prefactor": 19.1}, {"step": "MoCl2* + 2 Cl* → MoCl4*, with no saddle by assumption", "times": "3/4", "note": "Many starts of MoCl4* fell apart as they relaxed on the learned potential PET-MAD, so the simulation lets it split and rejoin with no saddle, beside any path that has one. DFT didn't test that.", "reaction_energy_eV": {"rev-vdW-DF2": 2.3, "r²SCAN+rVV10": 2.51, "optB88-vdW": 2.18, "RPBE": 2.43}}, {"step": "MoCl4* → MoCl4(g)", "times": "3/4", "rev-vdW-DF2": [5.66, 5.66, -41.3, -31.0, -23.8], "r²SCAN+rVV10": [5.83, 5.83, -43.1, -32.5, -25.1], "optB88-vdW": [5.66, 5.66, -41.3, -31.0, -23.8], "RPBE": [3.8, 3.8, -21.5, -14.7, -9.9], "log10_prefactor": 18.7}, {"step": "Mo(s) → Mo*", "times": "1/4", "reaction_energy_eV": {"rev-vdW-DF2": 0.21, "r²SCAN+rVV10": 0.24, "optB88-vdW": 0.19, "RPBE": 0.17}}, {"step": "Mo* + Cl* → MoCl*", "times": "1/4", "rev-vdW-DF2": [-0.15, 0.24, 9.7, 10.1, 10.4], "r²SCAN+rVV10": [-0.15, 0.26, 9.4, 9.9, 10.3], "optB88-vdW": [-0.14, 0.25, 9.5, 10.0, 10.3], "RPBE": [-0.24, 0.27, 9.3, 9.8, 10.2], "bonds_at_the_saddle": "Mo–Cl 3.20 Å", "log10_prefactor": 12.2}, {"step": "MoCl* + Cl* → MoCl2*", "times": "1/4", "rev-vdW-DF2": [0.03, 0.26, 9.4, 9.9, 10.3], "r²SCAN+rVV10": [0.07, 0.3, 9.0, 9.5, 9.9], "optB88-vdW": [0.03, 0.27, 9.3, 9.8, 10.2], "RPBE": [-0.03, 0.3, 9.0, 9.5, 9.9], "bonds_at_the_saddle": "Mo–Cl 3.09 Å", "log10_prefactor": 12.2}]}, "by_thermodynamics": {"about": "Each reactant's most favourable overall reaction by itself or with the film, whatever its rate, among the calculated solids and this network's gases, by rev-vdW-DF2's free energy at 300 °C.", "MoOCl4": {"reaction": "3/2 Mo(s) + MoOCl4(g) → 2 MoCl2(s) + 1/2 MoO2(s)", "electronic energy, and free energy at 200, 300 and 400 °C with each gas at 1 bar, in eV": {"rev-vdW-DF2": [-2.94, -1.76, -1.53, -1.3], "r²SCAN+rVV10": [-3.42, -2.24, -2.01, -1.78], "optB88-vdW": [-3.24, -2.06, -1.83, -1.6], "RPBE": [-1.34, -0.16, 0.08, 0.31]}, "agreement": "The functionals disagree on the sign at 300 °C, where they differ by up to 2.09 eV, or 153% of its mean size."}, "O2": {"reaction": "Mo(s) + O2(g) → MoO2(s)", "electronic energy, and free energy at 200, 300 and 400 °C with each gas at 1 bar, in eV": {"rev-vdW-DF2": [-6.27, -5.32, -5.13, -4.94], "r²SCAN+rVV10": [-6.48, -5.53, -5.34, -5.15], "optB88-vdW": [-6.56, -5.61, -5.42, -5.23], "RPBE": [-5.19, -4.23, -4.04, -3.86]}, "agreement": "The functionals agree on the sign at 300 °C, where they differ by up to 1.38 eV, or 28% of its mean size."}}, "decomposition_in_the_gas": {"method": "Single points in Gaussian bases in our DFT code, on PBE0-D3(BJ) structures, for the single steps that a search with the learned potential OrbMol-v2 found likeliest. Saddles have transition-state theory's rates, and bonds that break without one a ceiling, from rejoining at every collision. The rates are for 10 Pa of the vapour in 100 Pa of N2, and are forward ones alone, so less is lost where the products rejoin. Surfaces, chains and routes of several steps aren't counted, and can be far faster. Against 5 measured rates of silanes' and aluminium alkyls' eliminations at high pressure, the rates were off by a mean factor of 18.1 in ωB97M-V, 19.8 in PBE0-D3(BJ) and 86.0 in r²SCAN-D4. As free-energy barriers, in ωB97M-V, 8 differences between them of over 0.2 eV (0.68 on average) were 29% off, and 100% had the right sign. So ωB97M-V missed our pass mark (tenfold, with differences under 50% off and 85% right in sign). No transition metal's rate was checked, nor the slowing at low pressure. These rates aren't in the simulation.", "MoOCl4": {"fastest_at_400_°C": "MoOCl4 → MoOCl3 + Cl", "log10 of a ceiling on the calculated channels' forward rate per second at 200, 300 and 400 °C": {"ωB97M-V": [-3.8, -0.9, 1.0], "PBE0-D3(BJ)": [-5.6, -2.3, -0.1], "r²SCAN-D4": [-8.2, -4.3, -1.8], "ωB97M(2)": [-5.7, -2.4, -0.2], "CCSD(T)": [-4.7, -1.6, 0.4]}}, "O2": {"fastest_at_400_°C": "O2 → 2 O", "log10 of a ceiling on the calculated channels' forward rate per second at 200, 300 and 400 °C": {"ωB97M-V": [-48.3, -38.7, -32.0], "PBE0-D3(BJ)": [-49.1, -39.4, -32.5], "r²SCAN-D4": [-51.4, -41.2, -34.1], "ωB97M(2)": [-47.9, -38.4, -31.7], "CCSD(T)": [-45.8, -36.6, -30.2]}}}}, "simulated_growth": {"about": "Simulated every 25 °C. Growth is the metal's atoms a nm² in the last cycle, and counts from 0.15. It's unlimited, as in chemical vapour deposition, if it's over 30 or if a dose of the precursor by itself still deposits over a quarter as much after 200 to 1,900 s of it, on the shared steps, which lack any traps or routes that this cycle's add. That deposit may then still be changing, by tenfold or more. What one reactant deposits otherwise is named at about that share, and etching is a net loss of the metal. Such rates assume an endless supply of gas. Self-limited growth needn't be saturated, since the cycle may clear the residues that stop a reactant by itself. A window is where growth is self-limited, the metal's share of the deposit is within 9 at.% of the film's, the precursor doesn't go on depositing with its residues, and no foreign solid is named. One is named only if it's favoured at the end of every dose (in unlimited growth, of the precursor's), among the elements and the incomplete set of compounds, nearly all binary, that were calculated. The face also has to hold over one atom a nm² of each of its foreign elements, even if only in whole ligands, so a solid may be favoured within a window too. Of several, the one that gains most for each of its atoms is named, though another may be more stable. Where the cycles swing, and no solid passes that test in all of them, one that passes it in over half of them is named. All four functionals put every checked deposition from a halide, a carbonyl or RuO4 too far uphill, by about half of its enthalpy's mean size, so a lack of growth, or etching, may be false even where they agree.", "doubt": "MoO2 or MoO3 leaves as fast as its vapour pressure in the model allows at 625 to 650 °C in rev-vdW-DF2; 350 to 375 and 625 to 650 °C in RPBE. That rate is an upper bound, and the pressure can be several powers of ten off, so any etching, onset or end of growth there is unsure. At 375 °C in RPBE the cycles don't settle, but swing, and their mean is given. Such swings need the model's uniform layer, and may not be real. Up to 400 °C the film is etched as MoO3 in only some functionals (350 °C in RPBE), so that may be their error. At 350 °C that gas's vapour pressure is about 1e-16 Pa in rev-vdW-DF2, 1e-20 Pa in r²SCAN+rVV10, 1e-17 Pa in optB88-vdW and 1e-5 Pa in RPBE. Up to 400 °C the film is etched as MoCl4 in only some functionals (375 to 400 °C in RPBE), so that may be their error. In rev-vdW-DF2 at 400 to 650 °C the cycles leave over 1.5 units of adsorbed oxide on each nm². Its crowding is from DFT's layers, which from 5 or 6 units a nm² are two storeys of linked oxide, so a real face may go on oxidising. Those curves are unsure among O*, and any oxyhalides keep their footprints. Near or below the simulated amounts of O*, DFT's layers rebuild the face or react, so their saturation is unsure, and a real face may go on reacting.", "rev-vdW-DF2": {"outcomes": {"50 to 625 °C": "no growth of Mo, with solid MoO2 favoured", "650 °C": "etching, with solid MoO2 favoured"}, "°C": [100, 150, 200, 250, 300, 350, 400], "Mo in a cycle": [0, 0, 0, 0, 0, 0, -0.014], "Mo from the precursor alone": [0, 0, 0, 0, -0.023, -2.9, -9.8], "still_changing_in_the_last_cycle": "425 °C", "at_400_°C_where_the_cycles_give_no_growth": {"left_on_each_nm2": {"O*": 18, "MoO2*": 2.6, "Mo*": 0.97}}}, "r²SCAN+rVV10": {"outcomes": {"50 to 650 °C": "no growth of Mo, with solid MoO2 favoured"}, "°C": [100, 150, 200, 250, 300, 350, 400], "Mo in a cycle": [0, 0, 0, 0, 0, 0, 0], "Mo from the precursor alone": [0, 0, 0, 0, 0, -0.024, -3.1], "at_400_°C_where_the_cycles_give_no_growth": {"left_on_each_nm2": {"O*": 23, "Mo*": 0.56, "MoO2*": 0.2}}}, "optB88-vdW": {"outcomes": {"50 to 650 °C": "no growth of Mo, with solid MoO2 favoured"}, "°C": [100, 150, 200, 250, 300, 350, 400], "Mo in a cycle": [0, 0, 0, 0, 0, 0, -0.015], "Mo from the precursor alone": [0, 0, 0, 0, -0.074, -2.9, -28], "still_changing_in_the_last_cycle": "425 °C", "at_400_°C_where_the_cycles_give_no_growth": {"left_on_each_nm2": {"O*": 19, "MoO2*": 2.5, "Mo*": 1.2}}}, "RPBE": {"outcomes": {"50 to 325 °C": "no growth of Mo, with solid Mo4O11 favoured", "350 °C": "etching, with solid Mo4O11 favoured", "375 to 650 °C": "etching"}, "°C": [100, 150, 200, 250, 300, 350, 400], "Mo in a cycle": [0, 0, 0, 0, -0.012, -0.95, -5100], "Mo from the precursor alone": [0, -0.11, -2.3, -7.5, -95, -990, -5100], "still_changing_in_the_last_cycle": "325 °C", "where_the_layer_swings_from_cycle_to_cycle_so_that_the_last_ones'_mean_is_given": "375 °C", "at_325_°C_where_the_cycles_give_no_growth": {"left_on_each_nm2": {"O*": 12, "MoO2*": 5.3, "Mo*": 1.3}}}, "rev-vdW-DF2, if every adsorbate crowds every other": {"50 to 625 °C": "no growth of Mo, with solid MoO2 favoured", "650 °C": "etching, with solid MoO2 favoured"}, "rev-vdW-DF2, if a metal atom can join or leave the film with one halogen, as at a kink": {"50 to 225 °C": "no growth of Mo, with solid MoO2 favoured", "250 to 300 °C": "etching, with solid MoCl2 favoured", "325 to 625 °C": "no growth of Mo, with solid MoO2 favoured", "650 °C": "etching, with solid MoO2 favoured"}}, "one_simulated_cycle": {"about": "Cycle 100 of rev-vdW-DF2's simulation at 400 °C, on each nm². Only the largest amounts are given.", "doses": [{"dose": "MoOCl4", "gases_given_off_less_taken_up": {"O2(g)": 0.017}, "left_after_its_purge": {"O*": 18, "MoO2*": 2.6, "Mo*": 0.97}}, {"dose": "O2", "gases_given_off_less_taken_up": {"O2(g)": -0.017}, "left_after_its_purge": {"O*": 18, "MoO2*": 2.6, "Mo*": 0.97}}], "atoms_still_piling_up_in_each_cycle": {"Mo": 0.014}}, "simulated_window_up_to_400_°C": {"rev-vdW-DF2": "none", "r²SCAN+rVV10": "none", "optB88-vdW": "none", "RPBE": "none", "agreement": "No functional has one.", "rev-vdW-DF2, if every adsorbate crowds every other": "none", "rev-vdW-DF2, if a metal atom can join or leave the film with one halogen, as at a kink": "none"}}